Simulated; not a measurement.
{"formula": "MgV3O8", "space_group": "C2/c", "property": "band gap and magnetic moments under pressure", "method": {"name": "r²SCAN+U (U = 1 eV on V), from cells of slightly less and more volume with the shape and atoms relaxed, at 0 K", "program": "dft", "known_error": "In our tests of r²SCAN on nine mostly stiff crystals without moments, the gap's dE/d ln V was on average 1.0 eV from the measured one and its dE/dP 7 meV per GPa, though a soft crystal's error per GPa can be many times that, and those tests say nothing of a magnet's slopes."}, "notes": ["The remaining notes are on the crystal's structure and ground state.", "r²SCAN+U can choose the wrong magnetic order, or give one to a crystal that really has none.", "A U can give moments to a compound with one d electron that really has none, as it does the metal SrVO₃, and VO₂, whose ions really pair."], "caution": "The crystal's structure or ground state is in some doubt; see the notes after the results.", "values": {"gap_slope_with_pressure_meV_per_GPa": -21.1, "gap_slope_with_log_volume_eV": 2.17, "least_direct_gap_slope_with_log_volume_eV": 2.3, "log_moment_slope_with_log_volume": 0.33, "hydrostatic_bulk_modulus_GPa": 103}, "structure": {"cell": {"a": 10.349, "b": 8.544, "c": 13.737, "beta": 101.5}, "sites": [["Mg", "8f", 0.216, 0.0647, 0.3516], ["V", "8f", 0.0161, 0.2569, 0.8882], ["V", "8f", 0.079, 0.2504, 0.1452], ["V", "8f", 0.2206, 0.4287, 0.3681], ["O", "8f", 0.0737, 0.2668, 0.0202], ["O", "8f", 0.079, 0.417, 0.8451], ["O", "8f", 0.0795, 0.0977, 0.8521], ["O", "8f", 0.0874, 0.2526, 0.344], ["O", "8f", 0.1559, 0.2504, 0.6422], ["O", "8f", 0.1627, 0.0813, 0.1846], ["O", "8f", 0.1646, 0.4055, 0.1973], ["O", "8f", 0.2478, 0.0571, 0.5117]], "relaxed_in": "r²SCAN+U (U = 1 eV on V)", "starting_structure": "a calculated one from the Alexandria database"}, "ground_state": {"method": "r²SCAN+U", "program": "dft", "energy_above_hull_meV_per_atom": 4, "band_gap_eV": 1.62, "magnetic_order": "antiferromagnetic", "kind_of_order_is_decided_in_this_method": false}, "notes_on_the_results": {"notes": ["With 2% less and more volume (steps of 0.02 in ln V), and the shape and atoms relaxed, in the same magnetic order, the pressure changes by +2.21 and −1.91 GPa, which is a bulk modulus of 103 GPa. Each 1% of volume changes a by 0.18%, b by 0.26% and c by 0.57%, and the angles too.", "The r²SCAN+U gap changes by −47 meV when squeezed and by +40 meV when stretched, so dE/d ln V is 2.17 eV and dE/dP is −21.1 meV per GPa.", "The least direct gap changes by −47 meV when squeezed and by +45 meV when stretched, so its dE/d ln V is 2.30 eV and its dE/dP is −22.4 meV per GPa.", "The integral of the spin density's size, which is 0.11 μB per atom, changes by −0.67% when squeezed and by +0.65% when stretched, so d ln m/d ln V is 0.33.", "The remaining notes are on the crystal's structure and ground state.", "The magnetic order is undecided, since the lowest states are too close to rank with confidence.", "The gap depends on the order: in r²SCAN+U and on the same k-points, another state, with a net moment of 1.0 μB per formula unit, has a gap that is 0.06 eV narrower."]}, "run_times": {"this_property": ["r²SCAN+U relaxation in a fixed cell, 9 runs (48 atoms, 72 k-points, spin-polarised): from 2.3 min (2 steps) to 6.6 min (6 steps) on 16 vCPUs (AMD EPYC), summing to 46 min.", "r²SCAN+U single point with band energies, 3 runs (48 atoms, 72 k-points, spin-polarised): from 1.7 min (bands at 43 k-points) to 1.9 min (bands at 42 k-points) on 16 vCPUs (AMD EPYC), summing to 5.4 min.", "Together these used 14 vCPU-hours."]}}